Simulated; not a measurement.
{"formula": "Nd2TeS2", "space_group": "P-3m1", "property": "electric field gradients and quadrupole couplings", "method": {"name": "r²SCAN+rVV10", "program": "our DFT code", "known_error": "In our tests on 74 crystals, 83 quadrupole couplings of various elements lay typically 10% from the measured ones, and within 25% four times in five, though small ones can be far off."}, "notes": ["The gradients are for atoms at rest. Vzz is the tensor's principal value of largest size. A coupling is the size of eQVzz/h, for the isotope's tabulated quadrupole moment Q (Stone, IAEA, INDC(NDS)-0833, 2021).", "Spin–orbit coupling is left out, which can move the gradients at and beside Te. In our tests it moved some heavy elements' by next to nothing, and Bi's in Bi₂Se₃ by over half.", "Any hyperfine field from the 4f moments of Nd is left out.", "The remaining notes are on the crystal's structure and ground state.", "Nd is calculated as trivalent, with its 4f electrons held in the core, so their moment and levels are left out. Its PAW file is pslibrary's, regenerated with an added f projector that was set by agreement with VASP.", "The gap in r²SCAN+rVV10 is typically 20 to 30% too narrow, by our tests.", "The ground state's values with spin–orbit coupling are our DFT code's without it, plus the changes that VASP finds in r²SCAN, since our DFT code can't add it with our PAW files that hold 4f electrons in the core."], "structure": {"cell": {"a": 4.629, "c": 7.744}, "sites": [["Nd", "2d", "1/3", "2/3", 0.2662], ["Te", "1a", 0, 0, 0], ["S", "2d", "1/3", "2/3", 0.6353]], "relaxed_in": "r²SCAN+rVV10", "starting_structure": "a measured one from the Crystallography Open Database"}, "values": {"sites": {"Nd": {"Vzz_1e21_V_per_m2": null}, "Te": {"Vzz_1e21_V_per_m2": -2.61, "asymmetry": 0.0}, "S": {"Vzz_1e21_V_per_m2": -0.86, "asymmetry": 0.0, "Vzz_axis": "along c (towards a neighbouring Nd)", "isotope": "33S", "quadrupole_coupling_size_MHz": 1.45, "highest_NQR_line_MHz": 0.724}}}, "ground_state": {"method": "r²SCAN+rVV10", "program": "our DFT code", "energy_above_hull_meV_per_atom": 2, "magnetic_order_without_4f_moments": "none"}, "notes_on_the_results": {"notes": ["In 10²¹ V/m², Vzz comes out as +3.85 (asymmetry 0.00) at Nd. That isn't given as a value, since the 4f electrons are frozen as a round shell, which leaves out their own gradient.", "By Löwdin's projections, S's p orbital along the axis of Vzz holds 1.60 electrons, and the two across it 1.59 each on average. These counts move charge from anions to cations, so they compare only between sites with like neighbours, and to about 0.03 electron. In our tests an imbalance of under 0.2 electron followed the gradient poorly."]}, "run_times": {"this_property": ["Our DFT code, r²SCAN+rVV10 single point with electric field gradients (5 atoms, 320 k-points): 7 s on 4 vCPUs (AMD EPYC).", "Our DFT code, r²SCAN+rVV10 single point (5 atoms, 320 k-points): 11 s on 4 vCPUs (AMD EPYC).", "Together these used 72 vCPU-seconds."]}}